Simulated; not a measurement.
{"formula": "BaNb2N4", "space_group": "Cc", "property": "orbital make-up of the electronic states", "method": {"name": "r²SCAN, with Löwdin's projections of the states", "program": "our DFT code", "known_error": "In our tests on 61 crystals, our DFT code and VASP agreed within 0.05 eV on a centre and 1 point on a share nine times in ten, but another choice of orbitals often changes a share by 10 to 60% of itself, and typically moves a centre by 0.1 eV, or by 0.3 for an early metal's d and 0.7 for a metal's p."}, "notes": ["Our DFT code projects the states on free atoms' orbitals, made orthogonal by Löwdin's method, and our own script averages over energy, so counts and shares are approximate.", "A shell's centre is the mean energy of the middle 80% of its filled states, over all its element's atoms, and its marks are the means around their 10% and 90% points. Its count includes its share of the bonds, so a formally empty shell has one too.", "What a shell has below the lowest energy that is counted, as in the 2s bands of N, O and F, is left out, so its count can be short.", "Energies are from the valence-band top, and states are counted down to −12 eV, or −17 for Ba 5p. A shell may have gaps between its marks, so its centre is a mean and needn't be a level. Weight in a distant band can pull a mark far out, and the centre too.", "The shares of the highest filled and the lowest empty state are means over any states that are degenerate with them. Those within 0.3 eV can differ, since a flatter band nearby can outweigh that state.", "The rest of the states lies in shells that aren't named, such as most elements' outer s, or in no orbital, as between the atoms. Most metals' empty p shells aren't projected on, so their neighbours' counts and shares take in part of that weight.", "The empty d shell of Ba is projected on for the shares, and not for the counts.", "The d shell of Ba is wide enough to take in part of the neighbours' states, so its weight in the filled states can be too high.", "These states are calculated without spin–orbit coupling, which would split Ba 5p.", "The remaining notes are on the crystal's structure and ground state.", "The gap in r²SCAN is typically 20 to 30% too narrow, by our tests."], "caution": "The crystal's structure or ground state is in some doubt; see the notes after the results.", "structure": {"cell": {"a": 8.488, "b": 13.974, "c": 6.138, "beta": 131.95}, "sites": [["Ba", "4a", 0, 0.1119, 0], ["Nb", "4a", 0.0862, 0.434, 0.7218], ["Nb", "4a", 0.2708, 0.2239, 0.7625], ["N", "4a", 0.0292, 0.2394, 0.3504], ["N", "4a", 0.197, 0.4816, 0.5495], ["N", "4a", 0.2236, 0.3169, 0.9425], ["N", "4a", 0.2859, 0.0954, 0.912]], "relaxed_in": "r²SCAN", "starting_structure": "a calculated one from the Alexandria database"}, "values": {"filled_shells": {"Ba 5p": {"electrons_per_atom": 6.0, "centre_eV": -11.5, "lower_mark_eV": -13.1, "upper_mark_eV": -10.9}, "Nb 4d": {"electrons_per_atom": 3.0, "centre_eV": -2.9, "lower_mark_eV": -4.0, "upper_mark_eV": -1.5}, "N 2p": {"electrons_per_atom": 4.2, "centre_eV": -1.96, "lower_mark_eV": -3.5, "upper_mark_eV": -0.4}}, "shares_within_0.3_eV_of_the_valence_band_top_percent": {"N 2p": 91, "Ba 5d": 3, "Nb 4d": 2, "the rest": 4}, "shares_within_0.3_eV_of_the_conduction_band_bottom_percent": {"Nb 4d": 74, "Ba 5d": 9, "N 2p": 9, "the rest": 8}, "shares_of_the_highest_filled_state_percent": {"N 2p": 93, "Nb 4d": 2, "Ba 5d": 1, "the rest": 4}, "shares_of_the_lowest_empty_state_percent": {"Nb 4d": 75, "Ba 5d": 9, "N 2p": 7, "the rest": 10}}, "ground_state": {"method": "r²SCAN", "program": "our DFT code", "energy_above_hull_meV_per_atom": 39, "magnetic_order": "none"}, "notes_on_the_results": {"notes": ["The highest energy at which Ba 5p holds most of the states is −11.02 eV, and the next band begins 7.10 eV above that.", "The remaining notes are on the crystal's structure and ground state.", "The crystal lies 39 meV per atom above another structure of this formula, one from the Materials Project in space group Pa-3."]}, "run_times": {"this_property": ["Our DFT code, r²SCAN single point with density of states, 2 runs (14 atoms, 5×5×5 k-mesh, 10×10×10 k-mesh for the density of states): 82 to 85 s each on 16 vCPUs (AMD EPYC).", "Of these, the runs added for the analysis of the shells (methods run: r²SCAN) used 23 vCPU-minutes.", "Of these, the runs added for the analysis of the band edges (methods run: r²SCAN) used 22 vCPU-minutes.", "A calculation may also rest on runs that weren't added for it."]}}